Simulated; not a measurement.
{"formula": "Rb2CdO2", "space_group": "Pbcn", "property": "refractive index and optical absorption", "method": {"name": "r²SCAN by independent particles, moved to HSE06's gap, without excitons, local fields, phonons or spin–orbit coupling", "program": "dft", "known_error": "In our tests on 54 crystals with direct gaps over 1.2 eV, it missed the refractive index measured below the gap by 3% on average, while Abbe numbers were about a quarter too high, and absorption near the edge was often only half the measured."}, "notes": ["The onsets share the error of HSE06's gap. In our tests on 31 oxides and halides of Zn, Cd, Ga, In, Ge, Sn or Sb, HSE06's gap was nearly always narrower than the measured one, by 0.55 eV on average.", "The remaining notes are on the crystal's structure and ground state.", "The gap of an oxide of Zn, Cd, In or tetravalent Sn in r²SCAN is often half the real one."], "caution": "The crystal's structure or ground state is in some doubt; see the notes after the results.", "values": {"refractive_index_at_long_wavelengths": 1.84, "electronic_permittivity": 3.38, "refractive_index_at_589_nm": 1.92, "refractive_index_at_589_nm_by_polarisation": {"along a": 1.86, "along b": 1.9, "along c": 1.98}, "birefringence_at_long_wavelengths": 0.111, "birefringence_at_589_nm": 0.12, "abbe_number": null, "onset_of_direct_absorption_at_1_per_μm_eV": 2.79, "onset_above_band_gap_eV": 0.11, "onset_of_direct_absorption_at_10_per_μm_eV": 3.71, "direct_absorption_at_589_nm_per_μm": 0, "efficiency_of_an_ideal_solar_cell_0.5_μm_thick_by_direct_absorption_percent": 7.2}, "structure": {"cell": {"a": 10.598, "b": 6.373, "c": 6.272}, "sites": [["Rb", "8d", 0.1556, 0.1103, 0.0991], ["Cd", "4c", 0, 0.5356, 0.25], ["O", "8d", 0.0959, 0.3112, 0.4825]], "relaxed_in": "r²SCAN", "starting_structure": "a calculated one from the Materials Project"}, "ground_state": {"method": "r²SCAN", "program": "dft", "energy_above_hull_meV_per_atom": 0, "magnetic_order": "none"}, "notes_on_the_results": {"notes": ["Every transition is moved up by 0.85 eV, which makes the least direct gap 2.72 eV, as in HSE06. The band gap in HSE06 is 2.68 eV, and without phonons nothing is absorbed between the two.", "The transition across r²SCAN's least direct gap, at Γ, is weak: its Kane energy 2|p|²/m is 0.62 eV, as a mean over polarisations (1.9 along a, 0.00 along b and 0.00 along c). That is summed over the 2 transitions within about 0.03 eV of the lowest. The first transition at that point whose mean Kane energy is 1 eV or more lies 0.50 eV higher.", "Some polarisation reaches 1 per μm at 2.74 eV, and at 3.20 eV all of them do, a spread of 0.47 eV. By axis, it is first reached at 2.74 eV along a, 2.81 eV along b and 3.20 eV along c.", "Up to 10 eV, the mean ε₂, smoothed, has peaks of 1.7 at 4.8 eV, 3.1 at 7.0 eV, 2.3 at 8.1 eV and 2.0 at 9.5 eV.", "The mean index rises by 0.0834 from 656 to 486 nm, for an Abbe number of 11.0, which doesn't count, since the crystal absorbs at or near those wavelengths.", "Sunlight (AM1.5G) offers 4.2 mA/cm² above the band gap of 2.68 eV, of which a film 500 nm thick on a mirror, with no reflection at its front, absorbs 3.3. With only the radiative loss of a perfect absorber with that gap, a film's efficiency would be 7.2%.", "The remaining notes are on the crystal's structure and ground state.", "Learned potentials relaxed some other structures of this formula and put them higher, and DFT didn't calculate them, so one may still be lower."]}, "run_times": {"this_property": ["HSE06 single point with band energies (20 atoms, 24 k-points, bands at 4 k-points): 22 s on 16 vCPUs (AMD EPYC).", "r²SCAN single point with independent-particle optics, 2 runs (20 atoms, 48 k-points): 37 s (1 k-point for the optics, 33 empty bands) and 12 min (81 empty bands) on 4 vCPUs (AMD EPYC).", "Together these used 58 vCPU-minutes."]}}